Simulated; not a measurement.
{"material": "PdCu3", "structure_type": "space group Pm-3m", "space_group": "Pm-3m (221)", "method": "Plane-wave PAW DFT, on a perfect, fully ordered crystal. r²SCAN, PBEsol and RPBE each relaxed it at 0 K within its space group, and searched its primitive cell for a lower electronic or magnetic state. Each keeps its own lattice. The main method is r²SCAN, whose lattice and moments any further method takes, with no such search. Spin–orbit coupling is left out unless it's named. Each film or square line is a flawless single crystal at 295 K, with the bulk's bands, and with walls that are assumed to scatter every electron diffusely. Grain boundaries, liners, surface states and confinement are left out, so the narrowest widths only show that model's limit. It's solved in the relaxation-time approximation, in which each state takes the transport time of the nearest patch of the Fermi surface in the bulk's full Boltzmann solution for scattering by phonons. A mean is over 192 evenly spread orientations, as for long grains in series.", "lab_check": "This model passed its lab check on elemental metals' films. With diffuse faces the main method differed from 16 measured rises in resistivity of thin single-crystal films, of 6 elemental metals and nearly all from one laboratory, by 39% on average (12 too low), where our limit for passing is 50%, and gave about half of the one magnet's. It differed from 12 less certain values by a factor of 1.5 on average. An earlier study of this model missed a stricter limit on more films. Lines are unchecked. No compound has a firm check.", "conventional_cell_by_method": {"r²SCAN": {"a_A": 3.6723}, "PBEsol": {"a_A": 3.6542}, "RPBE": {"a_A": 3.7612}}, "primitive_cell_in_r²SCAN": {"vectors_A": [[3.6723, 0.0, 0.0], [0.0, 3.6723, 0.0], [0.0, 0.0, 3.6723]], "fractional_sites": [["Pd", 0.0, 0.0, 0.0], ["Cu", 0.0, 0.5, 0.5], ["Cu", 0.5, 0.0, 0.5], ["Cu", 0.5, 0.5, 0.0]]}, "largest_difference_from_a_fuller_solution_on_the_Cartesian_axes_at_5_to_20_nm_percent": {"r²SCAN": 1.2, "PBEsol": 1.2, "RPBE": 1.2, "r²SCAN with spin–orbit coupling": 1.2}, "widths_nm": [2, 3, 4, 5, 7, 10, 15, 20, 30, 50], "mean_resistivity_uohm_cm": {"r²SCAN": {"bulk": 2.74, "film": [18.4, 13.8, 11.4, 9.87, 8.05, 6.6, 5.4, 4.76, 4.1, 3.54], "line": [42.6, 29.6, 23.0, 19.0, 14.4, 11.0, 8.23, 6.85, 5.45, 4.32]}, "PBEsol": {"bulk": 2.63, "film": [18.0, 13.5, 11.1, 9.65, 7.86, 6.44, 5.26, 4.63, 3.97, 3.42], "line": [42.2, 29.2, 22.7, 18.7, 14.2, 10.8, 8.07, 6.7, 5.31, 4.2]}, "RPBE": {"bulk": 3.27, "film": [20.1, 15.2, 12.6, 10.9, 8.97, 7.4, 6.1, 5.42, 4.7, 4.11], "line": [45.6, 31.7, 24.7, 20.5, 15.7, 12.0, 9.08, 7.61, 6.12, 4.93]}, "r²SCAN with spin–orbit coupling": {"bulk": 2.8, "film": [18.9, 14.2, 11.7, 10.1, 8.26, 6.77, 5.54, 4.88, 4.2, 3.62], "line": [43.8, 30.3, 23.6, 19.5, 14.8, 11.3, 8.45, 7.03, 5.59, 4.43]}}, "least_and_most_of_the_orientations_tried_in_r²SCAN_uohm_cm": {"film": {"5 nm": [7.95, 13.2], "10 nm": [5.69, 8.06], "20 nm": [4.37, 5.36]}, "line": {"5 nm": [15.1, 23.1], "10 nm": [9.52, 12.8], "20 nm": [6.35, 7.59]}}, "by_top_face_in_r²SCAN_uohm_cm": {"(001), with the current along [100]": {"film": {"5 nm": 7.95, "10 nm": 5.79, "20 nm": 4.42}, "line": {"5 nm": 19.0, "10 nm": 10.8, "20 nm": 6.66}}, "(001), with the current at right angles to [100]": {"film": {"5 nm": 7.95, "10 nm": 5.79, "20 nm": 4.42}, "line": {"5 nm": 19.0, "10 nm": 10.8, "20 nm": 6.66}}, "(110), with the current along [001]": {"film": {"5 nm": 11.2, "10 nm": 7.13, "20 nm": 4.92}, "line": {"5 nm": 19.4, "10 nm": 11.0, "20 nm": 6.82}}, "(110), with the current at right angles to [001]": {"film": {"5 nm": 13.2, "10 nm": 8.06, "20 nm": 5.36}, "line": {"5 nm": 17.8, "10 nm": 10.5, "20 nm": 6.68}}, "(111), with the current along [10-1]": {"film": {"5 nm": 10.5, "10 nm": 6.78, "20 nm": 4.81}, "line": {"5 nm": 17.9, "10 nm": 10.5, "20 nm": 6.68}}, "(111), with the current at right angles to [10-1]": {"film": {"5 nm": 10.5, "10 nm": 6.78, "20 nm": 4.81}, "line": {"5 nm": 19.9, "10 nm": 11.4, "20 nm": 7.02}}}, "mean_resistivity_of_a_10_nm_line": {"range_across_methods_as_percent_of_their_mean": 11.0, "over_copper's_in_the_same_functional": {"r²SCAN": 1.35, "PBEsol": 1.34, "RPBE": 1.38, "r²SCAN with spin–orbit coupling": 1.39}}, "mean_resistivity_of_a_5_nm_line": {"range_across_methods_as_percent_of_their_mean": 9.1, "over_copper's_in_the_same_functional": {"r²SCAN": 1.31, "PBEsol": 1.31, "RPBE": 1.33, "r²SCAN with spin–orbit coupling": 1.34}}, "run_times": ["r²SCAN relaxation of the crystal, with a search for lower electronic states, in the DFT code (4 atoms): 30 s on 32 vCPUs (Intel Xeon).", "PBEsol relaxation of the crystal, with a search for lower electronic states, in the DFT code (4 atoms): 14 s on 32 vCPUs (AMD EPYC).", "RPBE relaxation of the crystal, with a search for lower electronic states, in the DFT code (4 atoms): 16 s on 32 vCPUs (AMD EPYC).", "r²SCAN phonons and phonon-limited resistivity, in the DFT code (4 atoms): 204 s on 32 vCPUs (AMD EPYC).", "PBEsol phonons and phonon-limited resistivity, in the DFT code (4 atoms): 358 s on 32 vCPUs (Intel Xeon).", "RPBE phonons and phonon-limited resistivity, in the DFT code (4 atoms): 41 s on one H100.", "r²SCAN with spin–orbit coupling phonons and phonon-limited resistivity, in the DFT code (4 atoms): 2,261 s on 32 vCPUs (Intel Xeon)."]}